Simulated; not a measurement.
{"formula": "CaZnGe", "space_group": "Pnma", "property": "optical response and colour of a metal", "method": {"name": "r²SCAN", "program": "dft", "known_error": "In our tests on 21 metals, its reflectance near 633 nm missed the measured one by 4 percentage points in the median, but by 19 to 28 in copper, TiN and AuAl₂, and in an earlier test by 38 in VN."}, "notes": ["The spectrum is that of independent particles, without local fields or spin–orbit coupling. The free electrons' damping isn't calculated, but taken as 0.1 eV. The transitions between bands are smeared by 0.1 eV, and their lifetimes, which would smooth peaks and dips, are left out.", "A reflectance is a flat surface's at normal incidence, and the colour is that of its mirror reflection in daylight. They and ε are means over polarisations. The film is free-standing and has that mean ε, and the sunlight is AM1.5G. The sphere is far smaller than the wavelength, and a value for a range is a mean over photon energy. The dip is the lowest clear local minimum from 390 to 750 nm, and its place is only rough.", "The lowest plasmon is taken as the first energy at which ε₁ rises through zero with an ε₂ under 2, or under 5 if that zero is sharp. The strongest peak of energy loss can lie far higher. Over 8 eV ε₁ often grazes zero, so the plasmon can be many eV wide, and another zero could have counted. Its energy hasn't been tested against measurement."], "caution": "The crystal's structure or ground state is in some doubt; see the notes after the results.", "values": {"unscreened_plasma_energy_of_free_electrons_eV": 1.69, "least_unscreened_plasma_energy_over_polarisations_eV": 1.39, "polarisation_of_plasmon_and_onset": "along b", "lowest_plasmon_eV": 14.03, "interband_onset_eV": null, "reflectance_percent": {"450 nm": 58, "550 nm": 53, "633 nm": 50, "650 nm": 50}, "permittivity_at_633_nm": {"ε1": 14, "ε2": 21}, "dip_in_reflectance": {"wavelength_nm": 620, "reflectance_percent": 50}, "interband_ε2": {"0.5 eV": 7.9, "0.75 eV": 2.7, "1 eV": 4.3, "1.25 eV": 11, "1.5 eV": 21, "2 eV": 21, "3 eV": 21, "5 eV": 5.6}, "colour_CIELAB": {"L*": 78, "a*": -2, "b*": -5, "C*": 5}, "sunlight_absorbed_by_an_opaque_piece_percent": 49, "daylight_through_a_10_nm_film_percent": 17, "width_of_hyperbolic_range_eV": 0.0, "absorption_of_a_small_sphere_in_water_um2_per_um3": {"400 to 700 nm": 8.9, "700 to 1350 nm": 1.9}, "mean_interband_ε2_from_800_to_2500_nm": 8.3}, "structure": {"cell": {"a": 7.351, "b": 4.36, "c": 7.607}, "sites": [["Ca", "4c", 0.0038, 0.25, 0.2035], ["Zn", "4c", 0.1725, 0.25, 0.5789], ["Ge", "4c", 0.2864, 0.25, 0.9048]], "relaxed_in": "r²SCAN", "starting_structure": "a calculated one from the Open Quantum Materials Database"}, "ground_state": {"method": "r²SCAN", "program": "dft", "energy_above_hull_meV_per_atom": 29, "magnetic_order": "none"}, "notes_on_the_results": {"notes": ["The free electrons' plasma energy is 1.69 eV (1.4 along a, 1.9 along b and 1.7 along c). The plasmon is given for light polarised along b, where the crystal conducts best. That polarisation's ε₁ first rises through zero at 0.58 eV, but with an ε₂ of 7.7 that is too damped to count as a plasmon. The lowest zero that is sharp, or has little loss, is the plasmon at 14.03 eV.", "Up to 8 eV, the mean ε₂ of the transitions between bands has local peaks of 29 at 1.7 eV and 29 at 2.5 eV. For light polarised along b, the ε₂ of the transitions between bands is already over 1 at 0.3 eV, the lowest energy that is looked at, so no onset is given. A clear window, in which it stays under 1 just above the plasmon, is looked for only where the plasmon lies under 5 eV.", "At 633 nm, depending on the polarisation, it reflects 49% along a, 49% along b and 51% along c, a contrast of 2 points.", "The absorption of a small sphere of it in water has no strong, clear peak between 0.5 and 5 eV, but rises to 96 μm² per μm³ by 5 eV. The sphere's plasmon needs ε₁ near −3.5 and a small ε₂.", "From 0.33 eV to 0.57 eV, ε₁ is negative for one polarisation and positive for another, and that is the widest of several such stretches. But to count as hyperbolic it has to be larger in size than ε₂ in both, and no such range is 0.05 eV wide. Within that stretch it comes nearest at 0.43 eV, where ε is 8.2 + 8.7i along a, −16 + 19i along b and −0.81 + 18i along c.", "The remaining notes are on the crystal's structure and ground state.", "The crystal lies 29 meV per atom above another structure of this formula, one from the Materials Project in space group P6_3/mmc."]}, "run_times": {"this_property": ["r²SCAN single point with independent-particle optics (12 atoms, 224 k-points, 112-point k-mesh for the optics, 164 bands, k·p interpolation between the k-points): 3.6 min on 4 vCPUs (Intel Xeon)."]}}